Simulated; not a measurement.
{"material": "amorphous Ta₀.₈B₀.₂O₂.₃ on GaN", "family": "amorphous insulators on GaN and silicon carbide", "design": {"channel": "GaN", "host": "Ta", "guest": "B", "share": 0.2, "nitrogen": 0}, "what": "one periodic stack of amorphous Ta₀.₈B₀.₂O₂.₃ and GaN(0001), with two interfaces", "formula": "Ga120Ta24B6H18N120O78", "method": "Quenched from the melt with the learned potential PET-MAD, and partly relaxed in r²SCAN with the channel's inner planes held. The barriers use this stack's line-up, HSE06 edges for the channel, and dielectric-dependent PBE0 edges for the vibrating glass. The channel is two mirrored halves, whose backs are capped with hydrogen and face each other across a gap.", "check_against_measurements": {"summary": "Barriers for holes were compared with 18 photoemission values from three groups, mostly of simple oxides on GaN. A change of insulator within one group's values was 0.63 eV off, against 1.03 eV for predicting no change, but among the metal oxides alone it was hardly better than predicting no change. Barriers for electrons failed the same check (1.6 eV off, no better than no change), and oxynitrides, the interface's own dipole and the other properties are unchecked.", "properties": {"barrier for holes": {"bar": "missed, with an error in a change of 0.63 eV, where 0.5 was allowed and predicting no change gives 1.03", "least_change_taken_as_resolved": "0.65 eV"}}, "failed": {"barrier for electrons": "an error in a change of 1.63 eV, against a bar of 0.50 and 1.60 for predicting no change"}}, "known_limit": "Against 12 measured cases on GaN and SiC, ten of this method's conduction edges were within about 0.8 eV, as often high as low. MgO's was about 3 eV too low, and that of an oxide of Al and Ti 1.5 eV too high. So a change in the barrier for electrons between insulators was no better than predicting none.", "caveats": ["By our own rule, a cell is partly crystallised if its cations' strongest Bragg peak is over half a perfect crystal's. Glassy ones have 0.15 to 0.4 of it, and some lie between.", "The hybrid's gaps of these glasses can miss those of real films by about 2 eV either way. Silica's is 9.9 eV against a measured 8.9 (Afanas'ev and Stesmans, 2000), and MgO's barriers on GaN are 2.3 eV for holes and 0.1 for electrons, against a measured 1.2 and 2.8 (Supardan and colleagues, 2019)."], "against_photoemission": "This very pair wasn't compared. In the check's Ta₂O₅ on GaN, the insulator's conduction edge over the channel's valence edge is 0.78 eV above one group's measured value, and the barrier for holes is 0.44 eV above one group's measured value. This design may miss by another amount.", "quench_ps": 13.8, "partly_crystallised": false, "strongest_bragg_peak_of_the_cations": 0.24, "barriers_ev": {"electrons": 1.936, "holes": 0.759}, "r2scan_gap_at_one_k_point_ev": 2.039, "largest_force_left_ev_angstrom": 0.351, "structure_from_learned_potential": {"lattice_angstrom": [[9.567, 5.524, 0.0], [-9.567, 5.524, 0.0], [0.0, 0.0, 45.906]], "sites_fractional": [["Ga", 0.0012, 0.5013, 0.6101], ["Ga", 0.1661, 0.8352, 0.6106], ["Ga", 0.9971, 0.996, 0.6059], ["Ga", 0.1671, 0.3333, 0.6038], ["Ga", 0.3333, 0.6666, 0.6105], ["Ga", 0.3327, 0.1666, 0.6104], ["Ga", 0.5066, 0.4971, 0.6132], ["Ga", 0.669, 0.8321, 0.6117], ["Ga", 0.4991, 0.9979, 0.6143], ["Ga", 0.665, 0.3329, 0.6115], ["Ga", 0.8367, 0.6658, 0.6103], ["Ga", 0.8346, 0.1643, 0.6107], ["N", 0.1681, 0.6697, 0.5967], ["N", 0.3362, 0.0007, 0.5978], ["N", 0.166, 0.1663, 0.5955], ["N", 0.3387, 0.499, 0.598], ["N", 0.5021, 0.8338, 0.5985], ["N", 0.4976, 0.3305, 0.5967], ["N", 0.6682, 0.6658, 0.5978], ["N", 0.8305, 0.9983, 0.5955], ["N", 0.6662, 0.1647, 0.5992], ["N", 0.8332, 0.497, 0.5968], ["N", 0.0003, 0.83, 0.5952], ["N", 0.9994, 0.3321, 0.5964], ["Ga", 0.1668, 0.6675, 0.5545], ["Ga", 0.3343, 0.9999, 0.5551], ["Ga", 0.1673, 0.1658, 0.553], ["Ga", 0.3365, 0.5017, 0.5542], ["Ga", 0.501, 0.8346, 0.5554], ["Ga", 0.4999, 0.3333, 0.5547], ["Ga", 0.6671, 0.6669, 0.5551], ["Ga", 0.8319, 0.9995, 0.5538], ["Ga", 0.6657, 0.1661, 0.5556], ["Ga", 0.8329, 0.4995, 0.5546], ["Ga", 0.0, 0.8316, 0.5535], ["Ga", 0.9982, 0.333, 0.5536], ["N", 0.0, 0.5, 0.5407], ["N", 0.1667, 0.8333, 0.5407], ["N", 0.0, 0.0, 0.5407], ["N", 0.1667, 0.3333, 0.5407], ["N", 0.3333, 0.6667, 0.5407], ["N", 0.3333, 0.1667, 0.5407], ["N", 0.5, 0.5, 0.5407], ["N", 0.6667, 0.8333, 0.5407], ["N", 0.5, 0.0, 0.5407], ["N", 0.6667, 0.3333, 0.5407], ["N", 0.8333, 0.6667, 0.5407], ["N", 0.8333, 0.1667, 0.5407], ["Ga", 0.0, 0.5, 0.498], ["Ga", 0.1667, 0.8333, 0.498], ["Ga", 0.0, 0.0, 0.498], ["Ga", 0.1667, 0.3333, 0.498], ["Ga", 0.3333, 0.6667, 0.498], ["Ga", 0.3333, 0.1667, 0.498], ["Ga", 0.5, 0.5, 0.498], ["Ga", 0.6667, 0.8333, 0.498], ["Ga", 0.5, 0.0, 0.498], ["Ga", 0.6667, 0.3333, 0.498], ["Ga", 0.8333, 0.6667, 0.498], ["Ga", 0.8333, 0.1667, 0.498], ["N", 0.1667, 0.6667, 0.4841], ["N", 0.3333, 1.0, 0.4841], ["N", 0.1667, 0.1667, 0.4841], ["N", 0.3333, 0.5, 0.4841], ["N", 0.5, 0.8333, 0.4841], ["N", 0.5, 0.3333, 0.4841], ["N", 0.6667, 0.6667, 0.4841], ["N", 0.8333, 1.0, 0.4841], ["N", 0.6667, 0.1667, 0.4841], ["N", 0.8333, 0.5, 0.4841], ["N", 0.0, 0.8333, 0.4841], ["N", 1.0, 0.3333, 0.4841], ["Ga", 0.1667, 0.6667, 0.4415], ["Ga", 0.3333, 1.0, 0.4415], ["Ga", 0.1667, 0.1667, 0.4415], ["Ga", 0.3333, 0.5, 0.4415], ["Ga", 0.5, 0.8333, 0.4415], ["Ga", 0.5, 0.3333, 0.4415], ["Ga", 0.6667, 0.6667, 0.4415], ["Ga", 0.8333, 1.0, 0.4415], ["Ga", 0.6667, 0.1667, 0.4415], ["Ga", 0.8333, 0.5, 0.4415], ["Ga", 0.0, 0.8333, 0.4415], ["Ga", 1.0, 0.3333, 0.4415], ["N", 0.0, 0.5, 0.4275], ["N", 0.1667, 0.8333, 0.4275], ["N", 0.0, 0.0, 0.4275], ["N", 0.1667, 0.3333, 0.4275], ["N", 0.3333, 0.6667, 0.4275], ["N", 0.3333, 0.1667, 0.4275], ["N", 0.5, 0.5, 0.4275], ["N", 0.6667, 0.8333, 0.4275], ["N", 0.5, 0.0, 0.4275], ["N", 0.6667, 0.3333, 0.4275], ["N", 0.8333, 0.6667, 0.4275], ["N", 0.8333, 0.1667, 0.4275], ["Ga", 0.0, 0.5, 0.3849], ["Ga", 0.1667, 0.8333, 0.3849], ["Ga", 0.0, 0.0, 0.3849], ["Ga", 0.1667, 0.3333, 0.3849], ["Ga", 0.3333, 0.6667, 0.3849], ["Ga", 0.3333, 0.1667, 0.3849], ["Ga", 0.5, 0.5, 0.3849], ["Ga", 0.6667, 0.8333, 0.3849], ["Ga", 0.5, 0.0, 0.3849], ["Ga", 0.6667, 0.3333, 0.3849], ["Ga", 0.8333, 0.6667, 0.3849], ["Ga", 0.8333, 0.1667, 0.3849], ["N", 0.1667, 0.6667, 0.371], ["N", 0.3333, 1.0, 0.371], ["N", 0.1667, 0.1667, 0.371], ["N", 0.3333, 0.5, 0.371], ["N", 0.5, 0.8333, 0.371], ["N", 0.5, 0.3333, 0.371], ["N", 0.6667, 0.6667, 0.371], ["N", 0.8333, 1.0, 0.371], ["N", 0.6667, 0.1667, 0.371], ["N", 0.8333, 0.5, 0.371], ["N", 0.0, 0.8333, 0.371], ["N", 1.0, 0.3333, 0.371], ["H", 0.3333, 1.0, 0.3487], ["H", 0.1667, 0.1667, 0.3487], ["H", 0.3333, 0.5, 0.3487], ["H", 0.5, 0.8333, 0.3487], ["H", 0.6667, 0.6667, 0.3487], ["H", 0.6667, 0.1667, 0.3487], ["H", 0.8333, 0.5, 0.3487], ["H", 0.0, 0.8333, 0.3487], ["H", 1.0, 0.3333, 0.3487], ["Ga", 0.9987, 0.4992, 0.0012], ["Ga", 0.1624, 0.831, 0.0008], ["Ga", 0.0004, 0.9974, 0.0021], ["Ga", 0.167, 0.3278, 0.9967], ["Ga", 0.3281, 0.6638, 0.9981], ["Ga", 0.3355, 0.1671, 0.9996], ["Ga", 0.4957, 0.4983, 0.0027], ["Ga", 0.6623, 0.8281, 0.0013], ["Ga", 0.4987, 0.0035, 0.001], ["Ga", 0.6751, 0.3341, 0.0026], ["Ga", 0.8303, 0.6652, 0.9995], ["Ga", 0.8323, 0.1647, 0.001], ["N", 0.1649, 0.6651, 0.0143], ["N", 0.3286, 0.9985, 0.0144], ["N", 0.1682, 0.1654, 0.0139], ["N", 0.3264, 0.4971, 0.0135], ["N", 0.4958, 0.8321, 0.0127], ["N", 0.5041, 0.333, 0.014], ["N", 0.6645, 0.6647, 0.0151], ["N", 0.8308, 0.9965, 0.0147], ["N", 0.6684, 0.165, 0.0157], ["N", 0.8348, 0.5036, 0.0153], ["N", 0.9957, 0.829, 0.0145], ["N", 0.0023, 0.331, 0.0129], ["Ga", 0.1668, 0.6665, 0.0564], ["Ga", 0.3324, 0.9999, 0.0566], ["Ga", 0.1674, 0.1674, 0.0563], ["Ga", 0.3311, 0.4995, 0.0561], ["Ga", 0.499, 0.8328, 0.056], ["Ga", 0.5005, 0.3329, 0.0567], ["Ga", 0.6673, 0.6668, 0.057], ["Ga", 0.8329, 0.9996, 0.0568], ["Ga", 0.6672, 0.1662, 0.0574], ["Ga", 0.834, 0.5012, 0.0571], ["Ga", 0.9993, 0.8323, 0.0567], ["Ga", 0.0012, 0.3329, 0.0559], ["N", 0.0, 0.5, 0.0705], ["N", 0.1667, 0.8333, 0.0705], ["N", 0.0, 0.0, 0.0705], ["N", 0.1667, 0.3333, 0.0705], ["N", 0.3333, 0.6667, 0.0705], ["N", 0.3333, 0.1667, 0.0705], ["N", 0.5, 0.5, 0.0705], ["N", 0.6667, 0.8333, 0.0705], ["N", 0.5, 0.0, 0.0705], ["N", 0.6667, 0.3333, 0.0705], ["N", 0.8333, 0.6667, 0.0705], ["N", 0.8333, 0.1667, 0.0705], ["Ga", 0.0, 0.5, 0.1132], ["Ga", 0.1667, 0.8333, 0.1132], ["Ga", 0.0, 0.0, 0.1132], ["Ga", 0.1667, 0.3333, 0.1132], ["Ga", 0.3333, 0.6667, 0.1132], ["Ga", 0.3333, 0.1667, 0.1132], ["Ga", 0.5, 0.5, 0.1132], ["Ga", 0.6667, 0.8333, 0.1132], ["Ga", 0.5, 0.0, 0.1132], ["Ga", 0.6667, 0.3333, 0.1132], ["Ga", 0.8333, 0.6667, 0.1132], ["Ga", 0.8333, 0.1667, 0.1132], ["N", 0.1667, 0.6667, 0.1271], ["N", 0.3333, 1.0, 0.1271], ["N", 0.1667, 0.1667, 0.1271], ["N", 0.3333, 0.5, 0.1271], ["N", 0.5, 0.8333, 0.1271], ["N", 0.5, 0.3333, 0.1271], ["N", 0.6667, 0.6667, 0.1271], ["N", 0.8333, 1.0, 0.1271], ["N", 0.6667, 0.1667, 0.1271], ["N", 0.8333, 0.5, 0.1271], ["N", 0.0, 0.8333, 0.1271], ["N", 1.0, 0.3333, 0.1271], ["Ga", 0.1667, 0.6667, 0.1697], ["Ga", 0.3333, 1.0, 0.1697], ["Ga", 0.1667, 0.1667, 0.1697], ["Ga", 0.3333, 0.5, 0.1697], ["Ga", 0.5, 0.8333, 0.1697], ["Ga", 0.5, 0.3333, 0.1697], ["Ga", 0.6667, 0.6667, 0.1697], ["Ga", 0.8333, 1.0, 0.1697], ["Ga", 0.6667, 0.1667, 0.1697], ["Ga", 0.8333, 0.5, 0.1697], ["Ga", 0.0, 0.8333, 0.1697], ["Ga", 1.0, 0.3333, 0.1697], ["N", 0.0, 0.5, 0.1837], ["N", 0.1667, 0.8333, 0.1837], ["N", 0.0, 0.0, 0.1837], ["N", 0.1667, 0.3333, 0.1837], ["N", 0.3333, 0.6667, 0.1837], ["N", 0.3333, 0.1667, 0.1837], ["N", 0.5, 0.5, 0.1837], ["N", 0.6667, 0.8333, 0.1837], ["N", 0.5, 0.0, 0.1837], ["N", 0.6667, 0.3333, 0.1837], ["N", 0.8333, 0.6667, 0.1837], ["N", 0.8333, 0.1667, 0.1837], ["Ga", 0.0, 0.5, 0.2263], ["Ga", 0.1667, 0.8333, 0.2263], ["Ga", 0.0, 0.0, 0.2263], ["Ga", 0.1667, 0.3333, 0.2263], ["Ga", 0.3333, 0.6667, 0.2263], ["Ga", 0.3333, 0.1667, 0.2263], ["Ga", 0.5, 0.5, 0.2263], ["Ga", 0.6667, 0.8333, 0.2263], ["Ga", 0.5, 0.0, 0.2263], ["Ga", 0.6667, 0.3333, 0.2263], ["Ga", 0.8333, 0.6667, 0.2263], ["Ga", 0.8333, 0.1667, 0.2263], ["N", 0.1667, 0.6667, 0.2402], ["N", 0.3333, 1.0, 0.2402], ["N", 0.1667, 0.1667, 0.2402], ["N", 0.3333, 0.5, 0.2402], ["N", 0.5, 0.8333, 0.2402], ["N", 0.5, 0.3333, 0.2402], ["N", 0.6667, 0.6667, 0.2402], ["N", 0.8333, 1.0, 0.2402], ["N", 0.6667, 0.1667, 0.2402], ["N", 0.8333, 0.5, 0.2402], ["N", 0.0, 0.8333, 0.2402], ["N", 1.0, 0.3333, 0.2402], ["H", 0.3333, 1.0, 0.2625], ["H", 0.1667, 0.1667, 0.2625], ["H", 0.3333, 0.5, 0.2625], ["H", 0.5, 0.8333, 0.2625], ["H", 0.6667, 0.6667, 0.2625], ["H", 0.6667, 0.1667, 0.2625], ["H", 0.8333, 0.5, 0.2625], ["H", 0.0, 0.8333, 0.2625], ["H", 1.0, 0.3333, 0.2625], ["O", 0.831, 0.9719, 0.9056], ["Ta", 0.0904, 0.2585, 0.7179], ["Ta", 0.8318, 0.987, 0.9453], ["O", 0.3649, 0.2053, 0.9598], ["O", 0.1854, 0.9943, 0.8069], ["O", 0.7355, 0.0332, 0.7686], ["O", 0.7434, 0.1496, 0.8199], ["O", 0.7835, 0.5762, 0.7957], ["Ta", 0.9468, 0.6613, 0.773], ["O", 0.487, 0.5215, 0.9634], ["O", 0.9334, 0.2724, 0.726], ["O", 0.6006, 0.4036, 0.9248], ["O", 0.8324, 0.0203, 0.8503], ["O", 0.229, 0.5278, 0.754], ["Ta", 0.9526, 0.4491, 0.8839], ["Ta", 0.4777, 0.5021, 0.8722], ["O", 0.9507, 0.5926, 0.855], ["Ta", 0.7545, 0.9882, 0.8105], ["O", 0.1032, 0.11, 0.907], ["O", 0.288, 0.0129, 0.6996], ["O", 0.6541, 0.3522, 0.6504], ["Ta", 0.7378, 0.1259, 0.735], ["O", 0.1179, 0.1366, 0.8499], ["O", 0.0747, 0.3947, 0.8802], ["Ta", 0.2812, 0.1564, 0.8311], ["O", 0.1908, 0.6964, 0.8406], ["O", 0.3008, 0.6701, 0.9586], ["O", 0.0176, 0.7326, 0.8152], ["O", 0.4114, 0.4842, 0.7749], ["O", 0.7384, 0.2835, 0.7578], ["B", 0.0618, 0.6763, 0.8372], ["O", 0.3815, 0.154, 0.9094], ["Ta", 0.8536, 0.0015, 0.6706], ["O", 0.4995, 0.0622, 0.964], ["O", 0.0723, 0.1375, 0.6867], ["O", 0.1413, 0.8161, 0.9611], ["O", 0.5271, 0.3444, 0.74], ["B", 0.7103, 0.2029, 0.8439], ["O", 0.2856, 0.1536, 0.6493], ["O", 0.8442, 0.3755, 0.9193], ["O", 0.6912, 0.2455, 0.7036], ["O", 0.5929, 0.1227, 0.909], ["Ta", 0.9655, 0.0114, 0.873], ["Ta", 0.2587, 0.2378, 0.9276], ["O", 0.27, 0.1154, 0.7539], ["Ta", 0.1719, 0.5846, 0.6763], ["O", 0.0018, 0.8407, 0.7624], ["Ta", 0.8148, 0.6828, 0.8333], ["Ta", 0.3857, 0.2899, 0.7704], ["O", 0.4489, 0.2441, 0.8034], ["O", 0.6586, 0.5546, 0.8549], ["O", 0.2735, 0.3564, 0.7371], ["O", 0.1617, 0.8656, 0.6504], ["Ta", 0.6997, 0.3768, 0.7287], ["O", 0.4848, 0.9877, 0.655], ["Ta", 0.3835, 0.7395, 0.8329], ["B", 0.3119, 0.4692, 0.7562], ["O", 0.796, 0.6484, 0.9596], ["Ta", 0.8924, 0.668, 0.6891], ["O", 0.9726, 0.4872, 0.9618], ["Ta", 0.5357, 0.2027, 0.937], ["B", 0.6273, 0.4469, 0.6629], ["O", 0.9303, 0.8348, 0.8622], ["Ta", 0.2074, 0.7357, 0.9347], ["O", 0.8673, 0.6622, 0.6497], ["O", 0.6002, 0.6423, 0.9025], ["O", 0.1807, 0.2955, 0.9572], ["O", 0.7187, 0.33, 0.9627], ["O", 0.9356, 0.0233, 0.7971], ["O", 0.9831, 0.9868, 0.9621], ["O", 0.2996, 0.0352, 0.8582], ["O", 0.9913, 0.9778, 0.6455], ["O", 0.4347, 0.8673, 0.8635], ["O", 0.087, 0.612, 0.7711], ["Ta", 0.4157, 0.9493, 0.6931], ["O", 0.8509, 0.5772, 0.7354], ["O", 0.9566, 0.8591, 0.6943], ["O", 0.0366, 0.1131, 0.7442], ["O", 0.308, 0.6817, 0.7938], ["O", 0.317, 0.6459, 0.6494], ["O", 0.7036, 0.8549, 0.6516], ["O", 0.5406, 0.9995, 0.7239], ["O", 0.5738, 0.1381, 0.8527], ["Ta", 0.4361, 0.0264, 0.8811], ["O", 0.7826, 0.0166, 0.7065], ["O", 0.4013, 0.3332, 0.8531], ["O", 0.8079, 0.3142, 0.8587], ["O", 0.6763, 0.8268, 0.9603], ["O", 0.169, 0.4338, 0.6933], ["O", 0.4071, 0.5979, 0.8506], ["O", 0.5571, 0.8567, 0.8146], ["O", 0.2127, 0.2307, 0.7956], ["O", 0.8604, 0.1474, 0.65], ["O", 0.3562, 0.401, 0.9054], ["B", 0.2111, 0.6108, 0.7737], ["O", 0.031, 0.4961, 0.6485], ["O", 0.7515, 0.7901, 0.8179], ["Ta", 0.6308, 0.5745, 0.9376], ["Ta", 0.154, 0.0073, 0.6716], ["O", 0.0395, 0.6386, 0.6943], ["O", 0.077, 0.6215, 0.9076], ["O", 0.8266, 0.1392, 0.9608], ["O", 0.5476, 0.498, 0.652], ["B", 0.8509, 0.4012, 0.9481], ["Ta", 0.0906, 0.0378, 0.777], ["O", 0.3099, 0.7613, 0.698], ["O", 0.6962, 0.5009, 0.6909], ["O", 0.3327, 0.8835, 0.9123]]}, "structure_after_r2scan": {"lattice_angstrom": [[9.567, 5.524, 0.0], [-9.567, 5.524, 0.0], [0.0, 0.0, 45.906]], "sites_fractional": [["Ga", 0.0034, 0.5051, 0.6108], ["Ga", 0.1673, 0.8382, 0.6113], ["Ga", 0.9982, 0.9976, 0.6064], ["Ga", 0.1686, 0.3343, 0.6045], ["Ga", 0.335, 0.6693, 0.6108], ["Ga", 0.3346, 0.1688, 0.61], ["Ga", 0.5076, 0.498, 0.6129], ["Ga", 0.6701, 0.8328, 0.6121], ["Ga", 0.5019, 0.0012, 0.6145], ["Ga", 0.6671, 0.3334, 0.6107], ["Ga", 0.8374, 0.6667, 0.6112], ["Ga", 0.8363, 0.1643, 0.6122], ["N", 0.1701, 0.6729, 0.5968], ["N", 0.3378, 0.0027, 0.5978], ["N", 0.1672, 0.1676, 0.5953], ["N", 0.3396, 0.5009, 0.5982], ["N", 0.5039, 0.8361, 0.5986], ["N", 0.4995, 0.3319, 0.5962], ["N", 0.6695, 0.6669, 0.5978], ["N", 0.8316, 0.9994, 0.5957], ["N", 0.6695, 0.1659, 0.5989], ["N", 0.8353, 0.4996, 0.5968], ["N", 0.0008, 0.8313, 0.5956], ["N", 0.0008, 0.3344, 0.5974], ["Ga", 0.1669, 0.668, 0.5547], ["Ga", 0.3345, 1.0, 0.5552], ["Ga", 0.1673, 0.166, 0.5531], ["Ga", 0.3365, 0.5019, 0.5545], ["Ga", 0.5014, 0.835, 0.5556], ["Ga", 0.5001, 0.3335, 0.5545], ["Ga", 0.6675, 0.6672, 0.5553], ["Ga", 0.8319, 0.9997, 0.5541], ["Ga", 0.6664, 0.166, 0.5557], ["Ga", 0.8333, 0.5001, 0.5548], ["Ga", 1.0, 0.8316, 0.5539], ["Ga", 0.9981, 0.3332, 0.5543], ["N", 0.0, 0.5, 0.5407], ["N", 0.1667, 0.8333, 0.5407], ["N", 0.0, 0.0, 0.5407], ["N", 0.1667, 0.3333, 0.5407], ["N", 0.3333, 0.6667, 0.5407], ["N", 0.3333, 0.1667, 0.5407], ["N", 0.5, 0.5, 0.5407], ["N", 0.6667, 0.8333, 0.5407], ["N", 0.5, 0.0, 0.5407], ["N", 0.6667, 0.3333, 0.5407], ["N", 0.8333, 0.6667, 0.5407], ["N", 0.8333, 0.1667, 0.5407], ["Ga", 0.0, 0.5, 0.498], ["Ga", 0.1667, 0.8333, 0.498], ["Ga", 0.0, 0.0, 0.498], ["Ga", 0.1667, 0.3333, 0.498], ["Ga", 0.3333, 0.6667, 0.498], ["Ga", 0.3333, 0.1667, 0.498], ["Ga", 0.5, 0.5, 0.498], ["Ga", 0.6667, 0.8333, 0.498], ["Ga", 0.5, 0.0, 0.498], ["Ga", 0.6667, 0.3333, 0.498], ["Ga", 0.8333, 0.6667, 0.498], ["Ga", 0.8333, 0.1667, 0.498], ["N", 0.1667, 0.6667, 0.4841], ["N", 0.3333, 1.0, 0.4841], ["N", 0.1667, 0.1667, 0.4841], ["N", 0.3333, 0.5, 0.4841], ["N", 0.5, 0.8333, 0.4841], ["N", 0.5, 0.3333, 0.4841], ["N", 0.6667, 0.6667, 0.4841], ["N", 0.8333, 1.0, 0.4841], ["N", 0.6667, 0.1667, 0.4841], ["N", 0.8333, 0.5, 0.4841], ["N", 0.0, 0.8333, 0.4841], ["N", 1.0, 0.3333, 0.4841], ["Ga", 0.1667, 0.6667, 0.4415], ["Ga", 0.3333, 1.0, 0.4415], ["Ga", 0.1667, 0.1667, 0.4415], ["Ga", 0.3333, 0.5, 0.4415], ["Ga", 0.5, 0.8333, 0.4415], ["Ga", 0.5, 0.3333, 0.4415], ["Ga", 0.6667, 0.6667, 0.4415], ["Ga", 0.8333, 1.0, 0.4415], ["Ga", 0.6667, 0.1667, 0.4415], ["Ga", 0.8333, 0.5, 0.4415], ["Ga", 0.0, 0.8333, 0.4415], ["Ga", 1.0, 0.3333, 0.4415], ["N", 0.0, 0.5, 0.4275], ["N", 0.1667, 0.8333, 0.4275], ["N", 0.0, 0.0, 0.4275], ["N", 0.1667, 0.3333, 0.4275], ["N", 0.3333, 0.6667, 0.4275], ["N", 0.3333, 0.1667, 0.4275], ["N", 0.5, 0.5, 0.4275], ["N", 0.6667, 0.8333, 0.4275], ["N", 0.5, 0.0, 0.4275], ["N", 0.6667, 0.3333, 0.4275], ["N", 0.8333, 0.6667, 0.4275], ["N", 0.8333, 0.1667, 0.4275], ["Ga", 0.0, 0.5, 0.3849], ["Ga", 0.1667, 0.8333, 0.3849], ["Ga", 0.0, 0.0, 0.3849], ["Ga", 0.1667, 0.3333, 0.3849], ["Ga", 0.3333, 0.6667, 0.3849], ["Ga", 0.3333, 0.1667, 0.3849], ["Ga", 0.5, 0.5, 0.3849], ["Ga", 0.6667, 0.8333, 0.3849], ["Ga", 0.5, 0.0, 0.3849], ["Ga", 0.6667, 0.3333, 0.3849], ["Ga", 0.8333, 0.6667, 0.3849], ["Ga", 0.8333, 0.1667, 0.3849], ["N", 0.1667, 0.6667, 0.371], ["N", 0.3333, 1.0, 0.371], ["N", 0.1667, 0.1667, 0.371], ["N", 0.3333, 0.5, 0.371], ["N", 0.5, 0.8333, 0.371], ["N", 0.5, 0.3333, 0.371], ["N", 0.6667, 0.6667, 0.371], ["N", 0.8333, 1.0, 0.371], ["N", 0.6667, 0.1667, 0.371], ["N", 0.8333, 0.5, 0.371], ["N", 0.0, 0.8333, 0.371], ["N", 1.0, 0.3333, 0.371], ["H", 0.3333, 1.0, 0.3487], ["H", 0.1667, 0.1667, 0.3487], ["H", 0.3333, 0.5, 0.3487], ["H", 0.5, 0.8333, 0.3487], ["H", 0.6667, 0.6667, 0.3487], ["H", 0.6667, 0.1667, 0.3487], ["H", 0.8333, 0.5, 0.3487], ["H", 0.0, 0.8333, 0.3487], ["H", 1.0, 0.3333, 0.3487], ["Ga", 0.9976, 0.4992, 0.0009], ["Ga", 0.1616, 0.831, 0.0003], ["Ga", 0.0006, 0.9983, 0.0019], ["Ga", 0.1666, 0.3291, 0.9971], ["Ga", 0.3279, 0.6654, 0.9975], ["Ga", 0.3351, 0.1682, 0.9993], ["Ga", 0.4956, 0.4995, 0.0028], ["Ga", 0.662, 0.8287, 0.0013], ["Ga", 0.4987, 0.005, 0.0005], ["Ga", 0.6738, 0.3348, 0.0027], ["Ga", 0.8293, 0.6655, 0.9993], ["Ga", 0.832, 0.1659, 0.0014], ["N", 0.1644, 0.6656, 0.014], ["N", 0.3283, 0.9991, 0.0139], ["N", 0.1684, 0.1663, 0.0138], ["N", 0.3265, 0.4991, 0.0134], ["N", 0.4956, 0.8334, 0.0124], ["N", 0.5032, 0.3338, 0.014], ["N", 0.6643, 0.6655, 0.0152], ["N", 0.8308, 0.9973, 0.0147], ["N", 0.6678, 0.1661, 0.0157], ["N", 0.8343, 0.5041, 0.0152], ["N", 0.9954, 0.8295, 0.0142], ["N", 0.0021, 0.332, 0.0131], ["Ga", 0.1668, 0.6667, 0.0562], ["Ga", 0.3322, 1.0, 0.0563], ["Ga", 0.1674, 0.1674, 0.0562], ["Ga", 0.331, 0.4999, 0.056], ["Ga", 0.4988, 0.833, 0.0558], ["Ga", 0.5003, 0.333, 0.0566], ["Ga", 0.6673, 0.6669, 0.057], ["Ga", 0.8329, 0.9996, 0.0568], ["Ga", 0.6669, 0.1662, 0.0574], ["Ga", 0.8339, 0.5014, 0.057], ["Ga", 0.9992, 0.8322, 0.0565], ["Ga", 0.0012, 0.3333, 0.0559], ["N", 0.0, 0.5, 0.0705], ["N", 0.1667, 0.8333, 0.0705], ["N", 0.0, 0.0, 0.0705], ["N", 0.1667, 0.3333, 0.0705], ["N", 0.3333, 0.6667, 0.0705], ["N", 0.3333, 0.1667, 0.0705], ["N", 0.5, 0.5, 0.0705], ["N", 0.6667, 0.8333, 0.0705], ["N", 0.5, 0.0, 0.0705], ["N", 0.6667, 0.3333, 0.0705], ["N", 0.8333, 0.6667, 0.0705], ["N", 0.8333, 0.1667, 0.0705], ["Ga", 0.0, 0.5, 0.1132], ["Ga", 0.1667, 0.8333, 0.1132], ["Ga", 0.0, 0.0, 0.1132], ["Ga", 0.1667, 0.3333, 0.1132], ["Ga", 0.3333, 0.6667, 0.1132], ["Ga", 0.3333, 0.1667, 0.1132], ["Ga", 0.5, 0.5, 0.1132], ["Ga", 0.6667, 0.8333, 0.1132], ["Ga", 0.5, 0.0, 0.1132], ["Ga", 0.6667, 0.3333, 0.1132], ["Ga", 0.8333, 0.6667, 0.1132], ["Ga", 0.8333, 0.1667, 0.1132], ["N", 0.1667, 0.6667, 0.1271], ["N", 0.3333, 1.0, 0.1271], ["N", 0.1667, 0.1667, 0.1271], ["N", 0.3333, 0.5, 0.1271], ["N", 0.5, 0.8333, 0.1271], ["N", 0.5, 0.3333, 0.1271], ["N", 0.6667, 0.6667, 0.1271], ["N", 0.8333, 1.0, 0.1271], ["N", 0.6667, 0.1667, 0.1271], ["N", 0.8333, 0.5, 0.1271], ["N", 0.0, 0.8333, 0.1271], ["N", 1.0, 0.3333, 0.1271], ["Ga", 0.1667, 0.6667, 0.1697], ["Ga", 0.3333, 1.0, 0.1697], ["Ga", 0.1667, 0.1667, 0.1697], ["Ga", 0.3333, 0.5, 0.1697], ["Ga", 0.5, 0.8333, 0.1697], ["Ga", 0.5, 0.3333, 0.1697], ["Ga", 0.6667, 0.6667, 0.1697], ["Ga", 0.8333, 1.0, 0.1697], ["Ga", 0.6667, 0.1667, 0.1697], ["Ga", 0.8333, 0.5, 0.1697], ["Ga", 0.0, 0.8333, 0.1697], ["Ga", 1.0, 0.3333, 0.1697], ["N", 0.0, 0.5, 0.1837], ["N", 0.1667, 0.8333, 0.1837], ["N", 0.0, 0.0, 0.1837], ["N", 0.1667, 0.3333, 0.1837], ["N", 0.3333, 0.6667, 0.1837], ["N", 0.3333, 0.1667, 0.1837], ["N", 0.5, 0.5, 0.1837], ["N", 0.6667, 0.8333, 0.1837], ["N", 0.5, 0.0, 0.1837], ["N", 0.6667, 0.3333, 0.1837], ["N", 0.8333, 0.6667, 0.1837], ["N", 0.8333, 0.1667, 0.1837], ["Ga", 0.0, 0.5, 0.2263], ["Ga", 0.1667, 0.8333, 0.2263], ["Ga", 0.0, 0.0, 0.2263], ["Ga", 0.1667, 0.3333, 0.2263], ["Ga", 0.3333, 0.6667, 0.2263], ["Ga", 0.3333, 0.1667, 0.2263], ["Ga", 0.5, 0.5, 0.2263], ["Ga", 0.6667, 0.8333, 0.2263], ["Ga", 0.5, 0.0, 0.2263], ["Ga", 0.6667, 0.3333, 0.2263], ["Ga", 0.8333, 0.6667, 0.2263], ["Ga", 0.8333, 0.1667, 0.2263], ["N", 0.1667, 0.6667, 0.2402], ["N", 0.3333, 1.0, 0.2402], ["N", 0.1667, 0.1667, 0.2402], ["N", 0.3333, 0.5, 0.2402], ["N", 0.5, 0.8333, 0.2402], ["N", 0.5, 0.3333, 0.2402], ["N", 0.6667, 0.6667, 0.2402], ["N", 0.8333, 1.0, 0.2402], ["N", 0.6667, 0.1667, 0.2402], ["N", 0.8333, 0.5, 0.2402], ["N", 0.0, 0.8333, 0.2402], ["N", 1.0, 0.3333, 0.2402], ["H", 0.3333, 1.0, 0.2625], ["H", 0.1667, 0.1667, 0.2625], ["H", 0.3333, 0.5, 0.2625], ["H", 0.5, 0.8333, 0.2625], ["H", 0.6667, 0.6667, 0.2625], ["H", 0.6667, 0.1667, 0.2625], ["H", 0.8333, 0.5, 0.2625], ["H", 0.0, 0.8333, 0.2625], ["H", 1.0, 0.3333, 0.2625], ["O", 0.8302, 0.9809, 0.9061], ["Ta", 0.077, 0.2734, 0.7163], ["Ta", 0.831, 0.9906, 0.9458], ["O", 0.3641, 0.2059, 0.9595], ["O", 0.1695, 0.0105, 0.8061], ["O", 0.7299, 0.0394, 0.7693], ["O", 0.7251, 0.1543, 0.8206], ["O", 0.7762, 0.5886, 0.7953], ["Ta", 0.9359, 0.6782, 0.7717], ["O", 0.4856, 0.5209, 0.9634], ["O", 0.9087, 0.2746, 0.7167], ["O", 0.5971, 0.4065, 0.9246], ["O", 0.8177, 0.0269, 0.8518], ["O", 0.2277, 0.5601, 0.7523], ["Ta", 0.9411, 0.451, 0.8835], ["Ta", 0.472, 0.5159, 0.8722], ["O", 0.9373, 0.5998, 0.8551], ["Ta", 0.7445, 0.9963, 0.8122], ["O", 0.1031, 0.1189, 0.9065], ["O", 0.2983, 0.0363, 0.6996], ["O", 0.6569, 0.3504, 0.6495], ["Ta", 0.7276, 0.1187, 0.7349], ["O", 0.1051, 0.1556, 0.8491], ["O", 0.0497, 0.381, 0.8796], ["Ta", 0.2684, 0.1737, 0.8308], ["O", 0.1626, 0.6606, 0.8372], ["O", 0.3013, 0.6764, 0.9579], ["O", 0.0112, 0.7366, 0.8143], ["O", 0.4001, 0.5065, 0.7746], ["O", 0.7437, 0.2913, 0.7541], ["B", 0.0449, 0.6675, 0.8356], ["O", 0.3773, 0.1613, 0.9089], ["Ta", 0.8521, 0.9931, 0.6721], ["O", 0.5012, 0.0636, 0.9634], ["O", 0.0769, 0.1442, 0.689], ["O", 0.139, 0.8155, 0.9605], ["O", 0.528, 0.3649, 0.7432], ["B", 0.6921, 0.2117, 0.8439], ["O", 0.292, 0.1688, 0.649], ["O", 0.8352, 0.3777, 0.919], ["O", 0.6153, 0.208, 0.7044], ["O", 0.5805, 0.1224, 0.9073], ["Ta", 0.9601, 0.0244, 0.8729], ["Ta", 0.2573, 0.245, 0.9275], ["O", 0.2528, 0.1371, 0.7527], ["Ta", 0.1787, 0.611, 0.677], ["O", 0.9806, 0.8569, 0.7621], ["Ta", 0.8103, 0.6935, 0.8333], ["Ta", 0.3697, 0.31, 0.7703], ["O", 0.4319, 0.2568, 0.8025], ["O", 0.6516, 0.5681, 0.8545], ["O", 0.2592, 0.3766, 0.7373], ["O", 0.1655, 0.8798, 0.6505], ["Ta", 0.68, 0.3715, 0.7269], ["O", 0.498, 0.0054, 0.6548], ["Ta", 0.3667, 0.7433, 0.8308], ["B", 0.3021, 0.4931, 0.7554], ["O", 0.7937, 0.6487, 0.9595], ["Ta", 0.8855, 0.674, 0.6905], ["O", 0.969, 0.4855, 0.9616], ["Ta", 0.5344, 0.2047, 0.9367], ["B", 0.6276, 0.4436, 0.6619], ["O", 0.9272, 0.8492, 0.8617], ["Ta", 0.206, 0.7384, 0.9337], ["O", 0.8618, 0.6646, 0.6507], ["O", 0.5967, 0.6496, 0.9031], ["O", 0.1797, 0.2998, 0.9577], ["O", 0.7145, 0.3321, 0.9628], ["O", 0.9288, 0.0417, 0.799], ["O", 0.9842, 0.9915, 0.9619], ["O", 0.2785, 0.0501, 0.8585], ["O", 0.9999, 0.9924, 0.6457], ["O", 0.3956, 0.8757, 0.8582], ["O", 0.0891, 0.6501, 0.767], ["Ta", 0.4377, 0.9853, 0.6935], ["O", 0.8363, 0.5816, 0.7345], ["O", 0.9399, 0.8643, 0.6936], ["O", 0.0191, 0.1492, 0.7471], ["O", 0.3106, 0.7274, 0.7902], ["O", 0.3204, 0.6565, 0.6497], ["O", 0.705, 0.8503, 0.6518], ["O", 0.5386, 0.9782, 0.7261], ["O", 0.554, 0.1512, 0.852], ["Ta", 0.4171, 0.037, 0.88], ["O", 0.7792, 0.0104, 0.7074], ["O", 0.3915, 0.3472, 0.8527], ["O", 0.7889, 0.3242, 0.8584], ["O", 0.6769, 0.828, 0.9604], ["O", 0.1674, 0.4569, 0.6943], ["O", 0.3977, 0.6107, 0.8519], ["O", 0.5509, 0.8577, 0.8162], ["O", 0.2005, 0.2503, 0.7958], ["O", 0.86, 0.1416, 0.6511], ["O", 0.3535, 0.4107, 0.906], ["B", 0.2123, 0.6493, 0.7708], ["O", 0.0354, 0.5213, 0.6494], ["O", 0.7519, 0.8044, 0.8177], ["Ta", 0.6289, 0.5775, 0.9375], ["Ta", 0.1637, 0.0249, 0.6716], ["O", 0.0432, 0.6633, 0.6952], ["O", 0.0743, 0.6205, 0.907], ["O", 0.8252, 0.1423, 0.9612], ["O", 0.5471, 0.4944, 0.6515], ["B", 0.8463, 0.4025, 0.948], ["Ta", 0.0764, 0.0557, 0.7768], ["O", 0.3168, 0.7953, 0.6951], ["O", 0.6926, 0.493, 0.69], ["O", 0.3256, 0.8879, 0.9108]]}, "definitions": "The barrier for holes is the channel's valence edge less the insulator's, and that for electrons is the insulator's conduction edge less the channel's. By our own rule, the glass's valence edge passes over one filled level for every 20 anions, which in oxides usually puts it 0.2 to 0.7 eV under the highest, and with nitrogen can put it further. Its conduction edge passes over up to as many empty levels that are spread over fewer than ten atoms.", "run_times": ["r²SCAN and HSE06 on the channel's crystal (4 atoms): 11 s on 16 vCPUs (Intel Xeon).", "melt, quench and vibrations of the glass with PET-MAD, 6 runs (99 atoms): 1,955 to 2,280 s each on 4 vCPUs (AMD EPYC).", "r²SCAN relaxation of the glass in the DFT code, 6 runs (99 atoms): 195 to 463 s each on 16 vCPUs (AMD EPYC).", "levels of the glass in the DFT code, once with HSE06 and twice with dielectric-dependent PBE0, 6 runs (99 atoms): 195 to 840 s each on 16 vCPUs (AMD EPYC, Intel Xeon).", "melt and quench of the insulator on the channel with PET-MAD, 10 runs (276 atoms): 813 to 1,658 s each on 16 vCPUs (AMD EPYC, Intel Xeon).", "r²SCAN relaxation of the stack in the DFT code, 10 runs (366 atoms): 414 to 846 s each on 16 vCPUs (Intel Xeon)."]}